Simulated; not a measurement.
{"formula": "Sr4Sb2O", "space_group": "I4/mmm", "property": "lattice thermal conductivity", "of": {"temperature_K": 300}, "method": {"name": "harmonic phonons by finite displacements in r²SCAN+rVV10", "program": "Our DFT code for the forces and phonopy 4.13 for the interpolation, with our own scripts for the force constants and sums", "known_error": "In our tests of r²SCAN, 11 of 136 crystals with a measured structure had an imaginary mode, and in 7 crystals whose lowest mode was at 20i to 73i cm⁻¹, VASP's lay within 9 cm⁻¹ of it."}, "notes": ["Wavevectors q are in the reciprocal axes of the conventional cell.", "The values leave out spin–orbit coupling.", "The remaining notes are on the crystal's structure and ground state.", "The gap in r²SCAN+rVV10 is typically 20 to 30% too narrow, by our tests.", "With spin–orbit coupling a gap in r²SCAN+rVV10 is usually too narrow, so it needn't be nearer the real one than the gap without."], "caution": "Some of these results are doubtful; see the notes after them.", "structure": {"cell": {"a": 4.957, "c": 17.209}, "sites": [["Sr", "4c", 0, 0.5, 0], ["Sr", "4e", 0, 0, 0.1681], ["Sb", "4e", 0, 0, 0.362], ["O", "2a", 0, 0, 0]], "relaxed_in": "r²SCAN+rVV10", "starting_structure": "a calculated one from the Materials Project"}, "values": {"conductivity_W_per_m_K": null}, "ground_state": {"method": "r²SCAN+rVV10", "program": "our DFT code", "energy_above_hull_meV_per_atom": 0, "magnetic_order": "none"}, "notes_on_the_results": {"notes": ["No conductivity was calculated, since the Boltzmann equation needs every phonon to be real.", "There are imaginary modes at 1 of the 4 wavevectors that were calculated. The lowest calculated mode is 32i cm⁻¹ at q = (1/2, 0, 1/2). It has 42% of its kinetic energy on Sr, 36% on O and 22% on Sb. O moves furthest. So the crystal would distort at 0 K, unless zero-point motion prevents it. Heat can make such a structure stable, which harmonic phonons can't show."]}, "run_times": {"this_property": ["Our DFT code, r²SCAN+rVV10 single point (7 atoms, 200 k-points): 15 s on 4 vCPUs (AMD EPYC).", "Our DFT code, r²SCAN+rVV10 single point, 24 runs: from 11 s (7 atoms, 200 k-points) to 23 s (14 atoms, 100 k-points) on 16 vCPUs (AMD EPYC), summing to 7.0 min.", "Our DFT code, r²SCAN DFPT permittivity and Born charges with their ground state (7 atoms, 100 k-points, further k-points of its own for the field's response): 16 s on 16 vCPUs (AMD EPYC).", "phonopy, phonon spectrum and thermal properties from given force constants (7 atoms): 2 s on 4 vCPUs (Intel Xeon).", "phonopy, phonon density of states from given force constants (7 atoms): 1 s on 4 vCPUs (Intel Xeon).", "Together these used 2.0 vCPU-hours."]}}